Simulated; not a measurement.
{"formula": "CrVSe4", "space_group": "P2/m", "property": "band gap", "method": {"name": "HSE06, without phonons or spin–orbit coupling", "program": "dft", "known_error": "In our tests HSE06 left no gap in two magnets that are measured to have one of about 1 eV or more."}, "notes": ["The calculation keeps the crystal's symmetry, so it could miss a gap that needs orbitals or charges to order, or atoms to pair.", "The remaining notes are on the crystal's structure and ground state.", "Without a U, r²SCAN+rVV10 can turn an insulating sulfide or selenide with moments into a metal, as r²SCAN did GaV₄S₈ in our tests, though most such metals had no gap in HSE06 either.", "r²SCAN+rVV10 can give a metal moments that are too large, or that the real one lacks, and can choose the wrong order."], "caution": "The crystal's structure or ground state is in some doubt; see the notes after the results.", "structure": {"cell": {"a": 6.039, "b": 3.459, "c": 5.89, "beta": 89.94}, "sites": [["Cr", "1a", 0, 0, 0], ["V", "1e", 0.5, 0.5, 0], ["Se", "2m", 0.3328, 0, 0.7471], ["Se", "2n", 0.1683, 0.5, 0.2501]], "relaxed_in": "r²SCAN+rVV10", "starting_structure": "a calculated one from the Alexandria database"}, "values": {"band_gap_eV": 0.0}, "ground_state": {"method": "r²SCAN+rVV10", "program": "dft", "energy_above_hull_meV_per_atom": 43, "band_gap_eV": 0.0, "magnetic_order": "ferromagnetic", "kind_of_order_is_decided_in_this_method": false}, "notes_on_the_results": {"notes": ["Neither spin has a gap at the Fermi level in HSE06.", "The remaining notes are on the crystal's structure and ground state.", "The crystal's relaxation moved far from the starting structure.", "The magnetic order is undecided, since the lowest states are too close to rank with confidence."]}, "run_times": {"this_property": ["HSE06 single point with band energies, 2 runs (6 atoms, 128 k-points, bands at 7 k-points, spin-polarised): 44 to 60 s each on 16 vCPUs (AMD EPYC).", "PBEsol+U single point, 6 runs (6 atoms, 45 k-points, spin-polarised): 5 to 10 s each on 4 vCPUs (AMD EPYC), summing to 51 s.", "PBEsol+U search for the lowest filling of the orbitals (6 atoms, 45 k-points, spin-polarised, light settings): 40 s on 4 vCPUs (AMD EPYC).", "Together these used 34 vCPU-minutes."]}}